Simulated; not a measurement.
{"material": "amorphous SiO₂/largely crystalline HfO₂ with an oxide layer of 75% Li and 25% Th", "family": "dipole layers between amorphous silica and largely crystalline hafnia", "design": {"dopant": "Th", "codopant": "Li", "share": 75}, "added_cations_1e14_per_cm2": {"Li": 5.44, "Th": 1.81}, "method": "Learned potentials made this structure. NEP89 quenched the two films, and PET-MAD relaxed them, and then, with every mass set to 25 u, melted the middle of the stack at 5000 K, held it at 3200 K for 4.5 ps, cooled it to 1400 K in 9 ps and then to 100 K, and relaxed it. r²SCAN at 500 eV (PAW, Γ point, dipole correction) then relaxed it for up to 12 steps, towards 0.12 eV/Å. Atoms tagged 0 stayed where the potentials put them, and those tagged 2 moved as one body. The undoped stacks' and crystalline oxides' values were calculated beforehand in the DFT code, with the same PAW files. A threshold shift is the vacuum step of a blank, which is the same stack with a layer of HfO₂, less this stack's.", "check_against_measurements": "This method missed its check: for six elements, differences between mean shifts were 0.32 V off, where 0.25 was allowed and predicting no change gives 0.44. That supports a large change's direction, and not its size. The other quantities are unchecked. No measured shift was compared for Li. No measured shift was compared for Th.", "limits": "There is no silicon channel, gate metal or fixed charge, and the layer was put at the interface by hand. The potentials have no explicit long-range electrostatics. PET-MAD's energies favour large dipoles more than r²SCAN's do, so it probably exaggerates differences between layers. The slab's free faces can set its gap. The melt's height is fixed by an assumed volume for each oxide, which the added thickness mostly repeats.", "note": "This is one small glass. Its step scatters from glass to glass by 0.6 to 1.2 V, depending on the layer, so only the mean of many is a prediction. A state's shares are as the DFT code divides it among the atoms, and another division would give other shares.", "zero_of_the_shifts": "The blank only adds HfO₂ to HfO₂, which should shift nothing, yet its vacuum step lies 0.26 ± 0.05 V from that of the stack with no layer, for an unknown cause. So the zero of these shifts is unsure by about that much, and those from the blank were mostly more negative than the measured ones.", "threshold_shift_of_all_cells_V": {"mean": -0.895, "standard_error": 0.072, "cells": 128, "mean_from_the_stack_with_no_layer": -0.631}, "r2SCAN": {"vacuum_step_hafnia_less_silica_eV": -0.715, "slab_gap_eV": 4.36, "highest_filled_state_shares": {"Si": 0.01, "O": 0.94, "Hf": 0.03, "Th": 0.01, "Li": 0.01}, "lowest_empty_state_shares": {"Si": 0.0, "O": 0.39, "Hf": 0.61, "Th": 0.0, "Li": 0.0}, "threshold_shift_V": -0.758, "largest_force_left_eV_per_angstrom": 0.105, "dopants": {"Li": {"effective_coordination_number": 3.0, "oxygen_bond_angstrom": 1.965, "share_of_its_oxygens_on_Si": 0.5, "share_of_its_oxygens_on_Hf": 0.56}, "Th": {"effective_coordination_number": 4.83, "oxygen_bond_angstrom": 2.296, "share_of_its_oxygens_on_Si": 0.55, "share_of_its_oxygens_on_Hf": 0.55}}, "Si_O_Si_bridges": 43, "oxygens_on_one_Si": 10, "O_O_bonds": 0}, "structure_from_the_learned_potentials": {"cell_angstrom": [10.5, 10.5, 28.0], "elements": "Si Si O O O O O Si O O Si O O O Si O O O Si O O Si Si O O O O Si O O O O Si O Si O Si O Si O O O O O Si O Si Si Si O O Si Si O O O O O O Si O O O O O Si O Si Si O Si O O O O Hf O Hf Hf Hf O O O O O O Hf Hf Hf O O O Hf Hf Hf O O O O O Hf O O O O Hf Hf O O Hf O Hf O O O Hf Hf O O O Hf Hf O O Hf O Hf Hf O Hf O Hf O O O O O O O O O O O O O O Th Li O O Li O O O Th Li Li Li Li", "tags": "000111010100000011001001000110110001111011011111100000000101101100010110222122122112112112122112112122221111222212121212121111222122111111112222111111111111111", "positions_angstrom": [[7.484, 8.54, 6.23], [7.099, 0.85, 6.219], [1.597, 6.34, 5.888], [6.098, 0.1, 12.452], [4.813, 6.023, 11.218], [6.387, 8.313, 11.167], [4.735, 9.194, 8.897], [1.572, 7.734, 11.185], [6.748, 2.186, 5.352], [0.728, 0.228, 11.217], [2.865, 2.581, 6.355], [6.34, 3.605, 7.463], [8.898, 7.745, 6.277], [1.711, 3.65, 5.918], [1.023, 4.974, 6.529], [5.766, 0.5, 7.118], [3.946, 3.967, 9.986], [3.733, 6.31, 15.631], [5.43, 6.338, 5.994], [4.28, 2.982, 5.715], [8.526, 9.915, 11.501], [6.027, 9.98, 8.369], [9.657, 0.68, 8.049], [9.852, 4.688, 9.76], [5.428, 6.012, 7.609], [2.886, 7.628, 7.845], [1.308, 4.886, 8.131], [10.323, 2.423, 12.924], [1.511, 6.292, 10.322], [9.919, 5.189, 6.338], [6.657, 0.06, 9.756], [5.226, 7.437, 13.427], [6.574, 5.019, 8.246], [10.076, 2.051, 8.843], [5.82, 3.424, 5.922], [1.441, 3.292, 10.079], [6.893, 9.882, 11.256], [1.42, 2.213, 12.67], [8.562, 0.851, 14.806], [6.456, 7.503, 5.564], [9.651, 2.677, 11.415], [7.184, 6.026, 12.312], [7.07, 8.876, 7.778], [7.292, 1.933, 14.552], [5.279, 4.449, 10.858], [6.481, 4.714, 9.789], [5.95, 7.006, 12.018], [2.085, 0.977, 11.806], [9.963, 9.784, 10.764], [3.097, 2.569, 7.955], [2.08, 8.963, 5.759], [1.762, 10.338, 6.589], [2.645, 7.499, 6.24], [8.332, 1.097, 7.239], [2.472, 10.2, 8.033], [7.482, 9.965, 5.418], [10.321, 6.966, 8.288], [2.582, 8.62, 10.231], [4.007, 6.961, 5.551], [0.452, 5.757, 9.214], [3.056, 0.176, 12.797], [2.395, 1.121, 5.834], [9.634, 10.032, 9.182], [3.036, 1.456, 10.522], [0.201, 0.15, 6.918], [9.241, 6.435, 7.167], [7.943, 5.784, 7.858], [10.332, 3.13, 10.018], [3.154, 8.936, 8.767], [0.047, 8.289, 11.028], [2.888, 2.77, 9.577], [5.884, 4.93, 5.266], [5.636, 4.192, 20.717], [5.639, 7.693, 20.711], [8.164, 0.699, 20.912], [2.788, 5.805, 17.323], [8.161, 7.697, 20.908], [4.38, 0.692, 22.295], [7.95, 2.506, 17.322], [9.63, 4.195, 22.307], [2.91, 7.69, 20.902], [3.837, 1.046, 17.853], [6.757, 4.219, 17.084], [0.389, 0.706, 20.713], [8.157, 9.822, 15.011], [4.36, 6.186, 18.543], [4.381, 4.191, 22.3], [0.152, 4.198, 18.576], [2.786, 9.627, 17.186], [5.67, 2.445, 22.675], [3.557, 2.152, 15.23], [0.386, 4.193, 20.724], [9.63, 7.696, 22.296], [5.69, 6.422, 15.104], [8.204, 5.954, 17.17], [3.23, 2.438, 22.729], [1.583, 9.557, 19.047], [5.597, 4.626, 14.434], [0.422, 9.447, 22.658], [5.773, 3.465, 11.981], [1.798, 9.443, 21.19], [0.388, 7.692, 20.713], [2.914, 0.696, 20.904], [3.231, 9.441, 22.716], [7.798, 5.956, 15.093], [0.196, 0.697, 18.582], [5.531, 4.366, 18.63], [1.833, 7.746, 17.179], [8.48, 5.951, 22.728], [9.633, 0.697, 22.298], [5.641, 0.703, 20.715], [1.794, 2.443, 21.203], [9.245, 1.415, 16.213], [5.669, 9.444, 22.662], [6.824, 9.401, 19.099], [7.046, 5.945, 21.2], [5.602, 0.509, 18.598], [8.161, 4.196, 20.921], [1.431, 4.226, 16.832], [3.231, 5.946, 22.726], [5.717, 7.714, 18.626], [7.048, 9.447, 21.199], [6.509, 2.477, 19.044], [2.125, 7.566, 12.648], [0.129, 7.791, 18.429], [9.392, 2.359, 18.746], [4.379, 7.69, 22.29], [1.794, 5.94, 21.203], [8.483, 9.446, 22.727], [2.665, 2.423, 16.971], [0.42, 5.948, 22.674], [7.046, 2.447, 21.205], [6.9, 5.951, 19.053], [1.508, 2.509, 18.968], [9.285, 4.195, 16.942], [6.752, 0.836, 17.073], [1.577, 5.799, 19.023], [9.601, 9.57, 18.377], [6.496, 7.308, 16.834], [3.864, 3.912, 17.661], [8.482, 2.445, 22.734], [5.67, 5.944, 22.667], [0.422, 2.442, 22.677], [2.91, 4.192, 20.918], [9.892, 3.708, 13.793], [4.418, 9.171, 18.255], [7.48, 4.14, 13.487], [3.229, 6.462, 13.651], [9.584, 5.976, 18.777], [9.658, 1.102, 13.592], [2.718, 9.051, 13.698], [9.45, 7.486, 16.775], [3.69, 9.688, 15.383], [1.426, 0.687, 16.929], [4.879, 0.77, 14.214], [8.722, 8.053, 15.082], [10.492, 4.038, 15.509], [8.17, 9.734, 17.01], [3.384, 5.934, 9.621]]}, "structure_after_r2SCAN": {"cell_angstrom": [10.5, 10.5, 28.0], "elements": "Si Si O O O O O Si O O Si O O O Si O O O Si O O Si Si O O O O Si O O O O Si O Si O Si O Si O O O O O Si O Si Si Si O O Si Si O O O O O O Si O O O O O Si O Si Si O Si O O O O Hf O Hf Hf Hf O O O O O O Hf Hf Hf O O O Hf Hf Hf O O O O O Hf O O O O Hf Hf O O Hf O Hf O O O Hf Hf O O O Hf Hf O O Hf O Hf Hf O Hf O Hf O O O O O O O O O O O O O O Th Li O O Li O O O Th Li Li Li Li", "tags": "000111010100000011001001000110110001111011011111100000000101101100010110222122122112112112122112112122221111222212121212121111222122111111112222111111111111111", "positions_angstrom": [[7.484, 8.54, 6.23], [7.099, 0.85, 6.219], [1.597, 6.34, 5.888], [6.144, 0.25, 12.412], [4.811, 6.052, 11.126], [6.358, 8.429, 11.087], [4.735, 9.194, 8.897], [1.53, 7.748, 11.16], [6.748, 2.186, 5.352], [0.746, 0.218, 11.212], [2.865, 2.581, 6.355], [6.34, 3.605, 7.463], [8.898, 7.745, 6.277], [1.711, 3.65, 5.918], [1.023, 4.974, 6.529], [5.766, 0.5, 7.118], [3.944, 3.974, 9.978], [3.586, 6.342, 15.327], [5.43, 6.338, 5.994], [4.28, 2.982, 5.715], [8.531, 9.988, 11.488], [6.027, 9.98, 8.369], [9.657, 0.68, 8.049], [9.846, 4.675, 9.759], [5.428, 6.012, 7.609], [2.886, 7.628, 7.845], [1.308, 4.886, 8.131], [10.394, 2.474, 12.888], [1.486, 6.294, 10.323], [9.919, 5.189, 6.338], [6.661, 0.133, 9.715], [5.214, 7.486, 13.275], [6.574, 5.019, 8.246], [10.076, 2.051, 8.843], [5.82, 3.424, 5.922], [1.45, 3.303, 10.067], [6.896, 9.984, 11.228], [1.475, 2.23, 12.608], [8.622, 0.907, 14.8], [6.456, 7.503, 5.564], [9.671, 2.624, 11.392], [7.222, 6.126, 12.08], [7.07, 8.876, 7.778], [7.584, 2.235, 14.695], [5.288, 4.457, 10.827], [6.501, 4.709, 9.775], [5.958, 7.078, 11.875], [2.12, 0.96, 11.781], [9.961, 9.806, 10.756], [3.097, 2.569, 7.955], [2.08, 8.963, 5.759], [1.762, 10.338, 6.589], [2.645, 7.499, 6.24], [8.332, 1.097, 7.239], [2.472, 10.2, 8.033], [7.482, 9.965, 5.418], [10.321, 6.966, 8.288], [2.56, 8.62, 10.218], [4.007, 6.961, 5.551], [0.44, 5.75, 9.212], [3.106, 0.171, 12.748], [2.395, 1.121, 5.834], [9.639, 10.029, 9.171], [3.04, 1.438, 10.475], [0.201, 0.15, 6.918], [9.241, 6.435, 7.167], [7.943, 5.784, 7.858], [10.346, 3.123, 10.008], [3.154, 8.936, 8.767], [0.006, 8.294, 11.007], [2.894, 2.771, 9.57], [5.884, 4.93, 5.266], [5.46, 4.349, 20.377], [5.462, 7.85, 20.37], [7.988, 0.856, 20.571], [2.611, 5.938, 17.031], [7.985, 7.854, 20.568], [4.204, 0.849, 21.954], [7.709, 2.66, 16.955], [9.453, 4.352, 21.966], [2.734, 7.846, 20.561], [3.568, 1.174, 17.657], [6.549, 4.434, 16.745], [0.213, 0.862, 20.372], [8.014, 9.942, 14.799], [4.224, 6.346, 18.176], [4.205, 4.348, 21.959], [-0.048, 4.288, 18.261], [2.593, 9.769, 16.951], [5.493, 2.602, 22.334], [3.482, 2.268, 15.026], [0.209, 4.35, 20.383], [9.454, 7.853, 21.955], [5.56, 6.433, 14.931], [8.069, 6.107, 16.916], [3.054, 2.595, 22.388], [1.405, 9.688, 18.716], [5.577, 4.679, 14.189], [0.245, 9.604, 22.317], [5.829, 3.471, 11.919], [1.622, 9.6, 20.85], [0.211, 7.848, 20.372], [2.738, 0.853, 20.563], [3.055, 9.598, 22.375], [7.731, 6.1, 14.813], [-0.084, 0.852, 18.186], [5.345, 4.532, 18.308], [1.686, 7.868, 16.856], [8.304, 6.108, 22.387], [9.457, 0.854, 21.957], [5.464, 0.86, 20.375], [1.618, 2.6, 20.862], [9.128, 1.206, 16.362], [5.493, 9.601, 22.321], [6.672, 9.592, 18.715], [6.87, 6.102, 20.859], [5.374, 0.661, 18.262], [7.985, 4.353, 20.58], [1.258, 4.377, 16.534], [3.055, 6.102, 22.385], [5.562, 7.89, 18.302], [6.872, 9.604, 20.858], [6.356, 2.618, 18.661], [2.08, 7.589, 12.619], [0.011, 7.909, 18.151], [9.162, 2.57, 18.464], [4.202, 7.847, 21.949], [1.617, 6.097, 20.862], [8.306, 9.603, 22.386], [2.476, 2.552, 16.682], [0.244, 6.104, 22.333], [6.869, 2.604, 20.864], [6.74, 6.114, 18.734], [1.288, 2.636, 18.629], [9.086, 4.3, 16.594], [6.282, 1.076, 16.58], [1.408, 5.976, 18.713], [9.437, 9.635, 18.228], [6.394, 7.485, 16.534], [3.66, 4.034, 17.43], [8.306, 2.602, 22.393], [5.493, 6.101, 22.326], [0.245, 2.599, 22.336], [2.734, 4.349, 20.577], [9.977, 3.83, 13.629], [4.23, 9.321, 18.025], [7.541, 4.292, 13.341], [3.184, 6.397, 13.428], [9.424, 6.084, 18.472], [9.791, 1.189, 13.685], [2.871, 9.014, 13.598], [9.289, 7.653, 16.502], [3.691, 9.74, 15.253], [1.252, 0.814, 16.586], [4.908, 0.83, 14.243], [8.548, 8.122, 14.771], [10.402, 4.466, 15.252], [8.066, 9.657, 16.85], [3.356, 5.932, 9.672]]}, "run_times": ["melt and quench of 2 cells with the learned potential PET-MAD, 64 runs (159 atoms): 2,558 to 6,768 s each on 4 vCPUs (AMD EPYC, Intel Xeon).", "r²SCAN relaxation, 128 runs (159 atoms): 116 to 1,027 s each on 16 vCPUs (AMD EPYC, Intel Xeon).", "HSE06 single point, 4 runs (159 atoms): 545 to 753 s each on 16 vCPUs (Intel Xeon)."]}